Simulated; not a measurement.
{"formula": "HfZrGe2", "space_group": "R-3m", "property": "Bader charges", "method": {"name": "r²SCAN, with Bader's analysis of the density", "program": "our DFT code", "known_error": "In our tests on over 100 crystals, our DFT code's and VASP's mean charges of an element differed by 0.01 e in the median, and by about 0.3 e at most, in perchlorates, where our DFT code's match a calculation with all the electrons."}, "notes": ["A Bader charge is not an oxidation state: in a salt it's usually smaller, and in an alloy it also counts how the atoms share the space.", "Our own script averages the atoms' charges, and gives any maximum of the density on a bond between two like atoms of a non-metal or metalloid to those atoms.", "Electrons between the atoms, as in an electride, count as an atom's unless the density has a maximum there.", "The values leave out spin–orbit coupling."], "values": {"mean_charges_e": {"Hf": 1.6, "Zr": 1.57, "Ge": -1.59}, "mean_basin_volumes_Å3": {"Hf": 14.8, "Zr": 14.9, "Ge": 25.5}}, "structure": {"cell": {"a": 3.851, "c": 18.838}, "sites": [["Hf", "3a", 0, 0, 0], ["Zr", "3b", 0, 0, 0.5], ["Ge", "6c", 0, 0, 0.251]], "relaxed_in": "r²SCAN", "starting_structure": "a calculated one from the Alexandria database"}, "ground_state": {"method": "r²SCAN", "program": "our DFT code", "energy_above_hull_meV_per_atom": 27, "magnetic_order": "none"}, "notes_on_the_results": {"notes": ["The remaining notes are on the crystal's structure and ground state.", "Another structure of this formula, one from Alexandria in space group Pmc2_1, lies 12 meV per atom below the crystal."]}, "run_times": {"this_property": ["Our DFT code, r²SCAN single point with Bader charges (4 atoms, 2,916 k-points): 38 s on 4 vCPUs (Intel Xeon)."]}}